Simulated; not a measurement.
{"formula": "Tl6SCl4", "space_group": "P4/mnc", "property": "effective masses", "method": {"name": "r²SCAN+rVV10 without spin–orbit coupling or phonons, as the bare bands' conductivity masses, averaged over each edge's carriers at 300 K", "program": "The DFT code and BoltzTraP2 26.3.1", "known_error": "Without spin–orbit coupling, masses in compounds of Tl, Pb, Bi, Po or At can be far off, and in our tests on two lead chalcogenides were about four times the measured ones or more."}, "notes": ["A carrier's mass is the harmonic mean over directions.", "The distance to the next band is the least at one k-point, among the states within 0.1 eV of the edge.", "Spin–orbit coupling on its heavy atoms can change the masses markedly.", "The remaining notes are on the crystal's structure and ground state.", "Without spin–orbit coupling, the gap in r²SCAN+rVV10 of a halide of Tl or Pb is typically about 10% too narrow.", "With spin–orbit coupling a gap in r²SCAN+rVV10 is usually too narrow, so it needn't be nearer the real one than the gap without."], "structure": {"cell": {"a": 8.311, "c": 9.167}, "sites": [["Tl", "4e", 0, 0, 0.3069], ["Tl", "8h", 0.1223, 0.328, 0], ["S", "2a", 0, 0, 0], ["Cl", "8g", 0.1635, 0.6635, 0.25]], "relaxed_in": "r²SCAN+rVV10", "starting_structure": "a calculated one from the Materials Project"}, "values": {"electron_mass_mₑ": 0.38, "electron_density_of_states_mass_mₑ": 0.35, "effective_density_of_conduction_states_at_300_K_per_cm3": 5.2e+18, "conduction_bottom_at": "Γ", "distance_to_the_next_conduction_band_eV": 0.16, "hole_mass_mₑ": 0.31, "hole_masses_by_direction_mₑ": {"in the ab plane": 1.2, "along c": 0.12}, "hole_density_of_states_mass_mₑ": 0.53, "effective_density_of_valence_states_at_300_K_per_cm3": 9.6e+18, "valence_top_at": "Γ", "distance_to_the_next_valence_band_eV": 0.38}, "ground_state": {"method": "r²SCAN+rVV10", "program": "dft", "energy_above_hull_meV_per_atom": 0, "magnetic_order": "none"}, "run_times": {"this_property": ["r²SCAN+rVV10 single point with band energies, 6 runs (22 atoms, 3×3×3 k-mesh): from 11 s (bands at 18 k-points) to 48 s (bands at 320 k-points) on 16 vCPUs (AMD EPYC), summing to 3.2 min.", "BoltzTraP2, band interpolation and Boltzmann transport (22 atoms, 4 bands, 487 irreducible k-points): 16 s on 4 vCPUs (AMD EPYC).", "Together these used 52 vCPU-minutes."]}}